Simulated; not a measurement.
{"formula": "Ba3Hf2ZrO9", "space_group": "P-3m1", "property": "phonon spectrum", "method": {"name": "harmonic phonons by finite displacements in r²SCAN", "program": "The DFT code for the forces and phonopy 4.13 for the interpolation, with our own scripts for the force constants and sums", "known_error": "In our tests of r²SCAN on insulators without moments, the highest optical frequency at Γ, without any longitudinal shift, was typically 1.3% from the measured one (91 crystals) and the entropy at 298 K 1.2% (62), with nine in ten within about 6 and 4%, but one soft polar mode was 30% too low."}, "notes": ["The force constants are from frozen waves at 4 distinct wavevectors, on a superlattice that is at least 11 Å across.", "The LO–TO splitting is from Born charges and ε∞ found by perturbation theory with r²SCAN.", "The sums over the modes are given whether or not the crystal survives to each temperature, and leave out anharmonicity and thermal expansion.", "An instability between the calculated wavevectors could be missed, as could a weak one to a uniform strain.", "The Debye temperature is that of a Debye spectrum with the same mean frequency, and can lie far from the usual one, which rests on the sound waves.", "The dispersion's lines are in the reciprocal axes of the conventional cell, and run from Γ up to the wave that doubles the primitive cell. A point with * is interpolated, which is least sure for the lowest branches, and can make a real mode imaginary. At ζ = 0 the longitudinal modes have their shift for that direction.", "The values leave out spin–orbit coupling.", "The remaining notes are on the crystal's structure and ground state.", "The gap in r²SCAN is typically 20 to 30% too narrow, by our tests."], "structure": {"cell": {"a": 5.92, "c": 7.251}, "sites": [["Ba", "1a", 0, 0, 0], ["Ba", "2d", "1/3", "2/3", 0.3336], ["Hf", "2d", "1/3", "2/3", 0.8344], ["Zr", "1b", 0, 0, 0.5], ["O", "3e", 0.5, 0, 0], ["O", "6i", 0.1674, 0.8326, 0.6676]], "relaxed_in": "r²SCAN", "starting_structure": "a calculated one from the Alexandria database"}, "values": {"has_imaginary_modes": false, "highest_frequency_cm-1": 810, "optical_frequencies_at_gamma_cm-1": [89, 91, 95, 95, 95, 95, 109, 109, 109, 123, 124, 130, 130, 134, 134, 191, 192, 192, 204, 213, 213, 213, 215, 215, 256, 263, 263, 351, 351, 358, 358, 393, 400, 511, 511, 511, 540, 540, 556, 556, 782, 791], "frequencies_at_zone_boundary_cm-1": {"A": [52, 52, 52, 66, 66, 69, 69, 100, 101, 105, 105, 105, 127, 127, 131, 137, 137, 151, 188, 193, 214, 214, 215, 215, 255, 260, 260, 276, 276, 284, 284, 377, 377, 377, 401, 409, 521, 521, 525, 525, 560, 560, 719, 727, 810], "M": [77, 79, 82, 83, 85, 86, 86, 94, 96, 96, 116, 126, 140, 148, 158, 162, 178, 181, 184, 196, 208, 214, 227, 241, 265, 287, 288, 290, 295, 311, 314, 324, 324, 406, 416, 419, 479, 515, 519, 532, 535, 568, 741, 750, 780], "L": [85, 86, 86, 86, 87, 87, 90, 91, 102, 102, 135, 137, 137, 138, 153, 164, 172, 172, 182, 212, 214, 216, 231, 237, 248, 262, 269, 276, 276, 322, 328, 332, 335, 405, 413, 421, 496, 497, 516, 518, 546, 560, 730, 764, 772]}, "dispersion_cm-1": {"(ζ, 0, 0)": {"ζ = 0": [0, 0, 0, 89, 91, 95, 95, 95, 95, 109, 109, 123, 124, 125, 130, 130, 134, 136, 191, 192, 204, 213, 213, 213, 215, 215, 256, 258, 263, 351, 351, 358, 358, 389, 393, 400, 511, 511, 540, 540, 555, 556, 685, 782, 791], "ζ = 1/4*": [53, 53, 85, 88, 89, 91, 93, 93, 96, 105, 116, 117, 128, 143, 145, 147, 162, 171, 176, 199, 204, 207, 217, 219, 238, 248, 267, 270, 271, 335, 341, 344, 350, 398, 407, 408, 509, 513, 518, 527, 550, 565, 704, 777, 784], "ζ = 1/2": [77, 79, 82, 83, 85, 86, 86, 94, 96, 96, 116, 126, 140, 148, 158, 162, 178, 181, 184, 196, 208, 214, 227, 241, 265, 287, 288, 290, 295, 311, 314, 324, 324, 406, 416, 419, 479, 515, 519, 532, 535, 568, 741, 750, 780]}, "(ζ, ζ, 0)": {"ζ = 0": [0, 0, 0, 89, 91, 95, 95, 95, 95, 109, 109, 123, 124, 125, 130, 130, 134, 136, 191, 192, 204, 213, 213, 213, 215, 215, 256, 258, 263, 351, 351, 358, 358, 389, 393, 400, 511, 511, 540, 540, 555, 556, 685, 782, 791], "ζ = 1/3*": [79, 79, 80, 83, 83, 83, 98, 98, 98, 116, 117, 117, 140, 140, 143, 172, 176, 176, 200, 203, 203, 263, 263, 265, 269, 274, 274, 288, 288, 298, 309, 311, 311, 412, 416, 416, 495, 500, 500, 545, 545, 558, 754, 760, 760], "ζ = 1/2": [77, 79, 82, 83, 85, 86, 86, 94, 96, 96, 116, 126, 140, 148, 158, 162, 178, 181, 184, 196, 208, 214, 227, 241, 265, 287, 288, 290, 295, 311, 314, 324, 324, 406, 416, 419, 479, 515, 519, 532, 535, 568, 741, 750, 780]}, "(0, 0, ζ)": {"ζ = 0": [0, 0, 0, 89, 91, 95, 95, 95, 95, 109, 109, 123, 124, 126, 130, 130, 134, 134, 192, 192, 204, 213, 213, 213, 215, 215, 251, 263, 263, 351, 351, 358, 358, 388, 393, 401, 511, 511, 540, 540, 556, 556, 685, 782, 791], "ζ = 1/4*": [41, 41, 69, 79, 84, 84, 89, 89, 91, 99, 102, 102, 115, 115, 122, 145, 145, 162, 186, 203, 203, 207, 217, 217, 230, 230, 254, 264, 264, 323, 323, 372, 372, 383, 394, 407, 514, 514, 534, 534, 558, 558, 695, 758, 805], "ζ = 1/2": [52, 52, 52, 66, 66, 69, 69, 100, 101, 105, 105, 105, 127, 127, 131, 137, 137, 151, 188, 193, 214, 214, 215, 215, 255, 260, 260, 276, 276, 284, 284, 377, 377, 377, 401, 409, 521, 521, 525, 525, 560, 560, 719, 727, 810]}}, "density_of_states": {"bin_width_cm-1": 50, "percent_of_modes": [0, 18, 15, 10, 11, 11, 6, 3, 6, 1, 9, 3, 0, 0, 3, 4, 0]}, "mean_frequency_cm-1": 280, "mean_frequency_by_element_cm-1": {"Ba": 100, "Hf": 166, "Zr": 236, "O": 371}, "debye_temperature_of_the_mean_frequency_K": 538, "widest_gap_cm-1": 115, "branch_groups": [{"branches": 36, "range_cm-1": [0, 421], "kinetic_energy_percent": {"O": 50, "Ba": 25, "Hf": 17}}, {"branches": 6, "range_cm-1": [479, 570], "kinetic_energy_percent": {"O": 99}}, {"branches": 3, "range_cm-1": [685, 810], "kinetic_energy_percent": {"O": 98}}], "zero_point_energy_meV_per_atom": 52.1, "vibrational_free_energy_meV_per_atom": {"50 K": 52, "100 K": 49, "200 K": 36, "298 K": 13, "600 K": -94, "1000 K": -293}, "vibrational_entropy_J_per_K_mol_atoms": {"50 K": 2.3, "100 K": 7.8, "200 K": 17.9, "298 K": 25.7, "600 K": 41.4, "1000 K": 53.7}, "isochoric_heat_capacity_J_per_K_mol_atoms": {"50 K": 5.0, "100 K": 11.2, "200 K": 17.8, "298 K": 20.8, "600 K": 23.7, "1000 K": 24.5}, "isochoric_specific_heat_at_298_K_J_per_g_K": 0.311, "mean_on_site_force_constant_N_per_m": {"Ba": 96, "Hf": 361, "Zr": 348, "O": 164}, "rms_displacement_along_one_axis_at_298_K_Å": {"Ba": 0.082, "Hf": 0.052, "Zr": 0.054, "O": 0.095}, "rms_displacement_along_one_axis_at_0_K_Å": {"Ba": 0.037, "Hf": 0.026, "Zr": 0.031, "O": 0.062}, "rms_displacement_by_axis_at_298_K_Å": {"Ba": {"c": 0.082, "perpendicular to c": 0.082}, "Hf": {"c": 0.052, "perpendicular to c": 0.052}, "Zr": {"c": 0.054, "perpendicular to c": 0.054}, "O": {"c": 0.095, "perpendicular to c": 0.095}}}, "ground_state": {"method": "r²SCAN", "program": "dft", "energy_above_hull_meV_per_atom": 0, "magnetic_order": "none"}, "notes_on_the_results": {"notes": ["The optical frequencies at Γ are without the shift of the longitudinal modes, which takes none above the highest.", "The zone's boundary is listed only where a wave doubles the cell. The softest mode there has 100% of its kinetic energy on O, and moves the atoms mostly perpendicular to c. O moves furthest."]}, "run_times": {"this_property": ["r²SCAN single point, 19 runs (15 atoms, 4×4×4 k-mesh): 12 to 26 s each on 4 vCPUs (AMD EPYC), summing to 7.2 min.", "r²SCAN single point, 38 runs (30 atoms, 32 k-points): 12 to 26 s each on 16 vCPUs (AMD EPYC), summing to 11 min.", "r²SCAN DFPT permittivity and Born charges with their ground state (15 atoms, 4×4×4 k-mesh, further k-points of its own for the field's response): 19 s on 16 vCPUs (AMD EPYC).", "phonopy, phonon spectrum and thermal properties from given force constants (15 atoms): 3 s on 4 vCPUs (AMD EPYC).", "phonopy, phonon density of states from given force constants (15 atoms): 2 s on 4 vCPUs (AMD EPYC).", "phonopy, phonon dispersion from given force constants (15 atoms): 1 s on 4 vCPUs (AMD EPYC).", "Together these used 3.4 vCPU-hours."]}}